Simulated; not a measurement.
{"fragment": "CH3CCHCCH3", "formula": "C5H7", "face": "IrAl(110)", "about": "Part of a network of reactions for the thermal atomic layer deposition of IrAl on itself. The slab was cut from the crystal at rev-vdW-DF2's lattice (a = 3.006 Å), and is 6.5 Å thick, with its lowest 50% of atoms held and Al and Ir outermost. In rev-vdW-DF2 it had the lowest surface energy, by only 1 to 3%, of 8 endings of 5 low-index faces that aren't polar, each in its smallest cell, at chemical potentials midway between those of the film's equilibria with its two neighbouring solids. In rev-vdW-DF2's tests of this slab with Cl, CO and an adatom, a finer k-mesh than the energies' moved an energy of adsorption by up to 0.04 eV (2.2%), a wider cell (where the site was the same) by 0.02 eV (1.0%), and more held layers by 0.08 eV (4.1%), where the percentages are of those energies' mean size.", "method": "Plane-wave PAW DFT. rev-vdW-DF2 made the structures and vibrations, from starts that learned potentials proposed, and r²SCAN+rVV10, optB88-vdW and RPBE are single points on those structures. optB88-vdW is close kin to rev-vdW-DF2, so their agreement shows little, and RPBE has no dispersion, so it binds large fragments too weakly. A star marks what is adsorbed. Each fragment is alone in its cell on a clean face, where a film that grows is crowded and rough. Energies are electronic, with no zero-point energy unless they say so. The slab is Al32Ir32, with its lowest 32 atoms held, in a cell of 1.02 nm² by 22.5 Å, with a dipole correction. Its k-mesh is 2×2 shifted for structures and 3×3 for energies, which are extrapolated from a Gaussian smearing of 0.2 eV. Each energy had a search for lower electronic states. rev-vdW-DF2's also tested for a magnet, and the other methods have spin only where it found one. Free molecules and solids were relaxed in rev-vdW-DF2 too, in cells and meshes of their own, and each method has one cutoff for them and the slab. Atoms count as bonded within 1.22 times the sum of their covalent radii plus 0.1 Å, and hollows of different stacking aren't told apart. Wavenumbers are with the slab held still, so by the reduced mass the stretch of a bond to one of its atoms is too low, by up to about half where that atom is much the lighter.", "search": "The learned potential PET-MAD relaxed 112 starts, which were made by docking it at random sites. It then tried 96 changes to the lowest. Another learned potential relaxed 144 more starts. DFT relaxed 2 of the proposed structures.", "known_errors": ["Against 9 binding energies of H, O and small molecules on Ru, Rh and Ir, derived from measurements, the mean absolute error was 0.33 eV (29% of the mean size) in rev-vdW-DF2, 0.49 (43%) in r²SCAN+rVV10, 0.33 (29%) in optB88-vdW and 0.29 (25%) in RPBE. In rev-vdW-DF2, all of them were too strong. RPBE's error is mostly that of NH₃ and two alkanes, which it binds too weakly or not at all. In rev-vdW-DF2, 7 differences between them of over 0.2 eV (0.61 on average) were 25% off, and 100% had the right sign. So rev-vdW-DF2 missed our pass mark (0.2 eV and 25%, with differences under 50% off and 85% right in sign). Trends between faces are barely tested. No measured case had a halogen, a precursor or a large ligand, or was on Mo or a compound.", "A random 75 early fragments were searched again, about three times as hard and from another seed. In rev-vdW-DF2 that found a state over 0.1 eV lower (3% of a mean formation energy) in 6 of them, by at most 0.8 eV. The larger ones among them had had about 50 to 65 starts on PET-MAD, where later ones have 112."], "first_starts_that_became_something_else_on_PET-MAD": {"cyclo[C(CH3)C(CH3)CH]*": 6, "CH3CCCCH3* + H*": 5}, "formation_energy_eV": {"reaction": "5 CH4(g) → CH3CCHCCH3* + 6.5 H2(g)", "rev-vdW-DF2": 3.83, "r²SCAN+rVV10": 4.24, "optB88-vdW": 3.85, "RPBE": 5.37, "range": "1.54 eV, 36% of their mean size (0.41 eV without RPBE)", "signs": "agree"}, "in_rev-vdW-DF2": {"bonded": "C to 1 Ir (×2)", "bonds_to_the_slab_Å": {"C5–Ir(s)": [2.02], "C8–Ir(s)": [2.02]}, "own_bonds_Å": {"C1–C5": 1.51, "C5–C6": 1.4, "C6–C8": 1.4, "C8–C9": 1.51}, "bader_charge_e": -0.3, "bader_charges_e": {"C1": 0.01, "C5": -0.17, "C6": -0.05, "C8": -0.17, "C9": 0.01}, "work_function_eV": {"clean": 5.22, "with_it": 4.58}, "d_band_centre_of_the_bonded_atoms_when_clean_eV": -1.69, "largest_move_of_a_slab_atom_Å": 0.17, "wavenumbers_cm-1": "47 67 105 121 144 185 275 291 410 438 470 558 589 814 945 958 975 988 1039 1108 1242 1273 1336 1339 1401 1404 1411 1417 1438 2899 2899 2952 2954 2966 2996 2997", "poses_and_their_eV_above_it_on_the_structures_mesh": [["C to 1 Ir (×2)", 0.0], ["C to 1 Ir (×2)", 0.6]], "structure_Å": "C1 0.00 0.00 2.86; H2 -0.37 -0.07 3.89; H3 1.06 -0.31 2.86; H4 0.00 1.05 2.53; C5 -0.78 -0.90 1.93; C6 -1.53 -1.90 2.55; H7 -1.53 -1.90 3.65; C8 -2.30 -2.90 1.93; C9 -3.06 -3.80 2.86; H10 -2.69 -3.74 3.89; H11 -3.06 -4.85 2.53; H12 -4.13 -3.50 2.86; Ir(s) -0.68 -0.68 -0.08; Ir(s) -2.41 -3.10 -0.08"}, "run_times": ["a search for a fragment's poses with the learned potential PET-MAD (76 atoms): 406 s on 16 vCPUs (AMD EPYC).", "relaxations with a learned potential, and not DFT (76 atoms): 23 s on one shared H100.", "rev-vdW-DF2 relaxation of a slab, 3 runs (64 to 76 atoms): 18 to 140 s each on 16 vCPUs (AMD EPYC).", "rev-vdW-DF2 single point on a slab, with a search for lower electronic states, 3 runs (64 to 76 atoms): 18 to 228 s each on 16 vCPUs (AMD EPYC, Intel Xeon).", "r²SCAN+rVV10 single point on a slab, with a search for lower electronic states, 2 runs (64 to 76 atoms): 67 to 102 s each on 16 vCPUs (AMD EPYC).", "optB88-vdW single point on a slab, with a search for lower electronic states, 2 runs (64 to 76 atoms): 24 to 32 s each on 16 vCPUs (AMD EPYC).", "RPBE single point on a slab, with a search for lower electronic states, 2 runs (64 to 76 atoms): 18 to 31 s each on 16 vCPUs (AMD EPYC).", "rev-vdW-DF2 force constants of an adsorbate by finite differences in the DFT code, 2 runs (76 atoms): 663 to 2,009 s each on 16 vCPUs (Intel Xeon)."]}